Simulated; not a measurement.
{"formula": "BaCaMgGa", "space_group": "F-43m", "property": "plasma frequency and Fermi velocity", "method": {"name": "r²SCAN", "program": "The DFT code and BoltzTraP2 26.3.1", "known_error": "In our tests on 28 metals, its plasma frequencies missed the measured ones by 13% in the median and were mostly too high, most of all in the magnets Fe and FeSn, at 1.7 and 2.6 times the measured."}, "notes": ["BoltzTraP2 interpolated the bands from 145 irreducible k-points. The sums over the Fermi surface are at 300 K, without spin–orbit coupling. The plasma frequency is Drude's, unscreened. All electrons are taken to have one mean free path λ, which isn't calculated. Correlations that make electrons heavier are left out."], "values": {"plasma_frequency_eV": 3.92, "rms_fermi_velocity_1e5_m_per_s": 4.81, "resistivity_times_mean_free_path_1e-16_ohm_m2": 16.8}, "structure": {"cell": {"a": 8.009}, "sites": [["Ba", "4a", 0, 0, 0], ["Ca", "4b", 0.5, 0.5, 0.5], ["Mg", "4c", 0.25, 0.25, 0.25], ["Ga", "4d", 0.75, 0.75, 0.75]], "relaxed_in": "r²SCAN", "starting_structure": "a calculated one from the Alexandria database"}, "ground_state": {"method": "r²SCAN", "program": "dft", "energy_above_hull_meV_per_atom": 116, "magnetic_order": "none"}, "notes_on_the_results": {"notes": ["On their own k-mesh, these sums have 0.81 states per eV and atom at the Fermi level."]}, "run_times": {"this_property": ["r²SCAN single point with band energies, 5 runs (4 atoms, 7×7×7 k-mesh): from 7 s (bands at 29 k-points) to 19 s (bands at 320 k-points) on 4 vCPUs, summing to 65 s.", "BoltzTraP2, band interpolation and Boltzmann transport, 3 runs (4 atoms, 4 bands): from 5 s (72 irreducible k-points) to 6 s (145 irreducible k-points) on 4 vCPUs (AMD EPYC), summing to 17 s.", "Together these used 5.5 vCPU-minutes."]}}